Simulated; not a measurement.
{"formula": "ThPtSn", "space_group": "F-43m", "property": "surface energy and band edges", "of": {"face": "(1 1 0)", "termination": "ThPtSn, with ThPtSn at 2.40 Å beneath it as cut"}, "method": {"name": "r²SCAN on a slab, with HSE06 for the band edges that are marked so", "program": "dft", "known_error": "In our tests on ten faces, ionisation energies were on average 0.4 eV off in HSE06 and 0.8 in r²SCAN, and up to 1.1 and 1.7 too low (MgO), and seven faces' affinities 0.3 and 0.4 eV off on average, and up to 0.9 and 1.2; the surface energy is untested."}, "notes": ["The band edges given are the crystal's own.", "The surface stress is rough: in our test on one face of a metal, it went from 0.8 to 1.9 N/m with the mesh and the thickness.", "The cut breaks 12.2 Th–Sn (3.40 Å), 6.1 Pt–Sn (2.94 Å) and 6.1 Th–Pt (2.94 Å) bonds per nm², for the two new faces together.", "The slab is bare and stoichiometric. A learned potential (PET-OMat) chose its cut and starting positions, from which r²SCAN relaxed it, with its middle held. A reconstruction may have been missed.", "The remaining notes are on the crystal's structure and ground state.", "In an intermetallic compound, boride, carbide or silicide of a transition metal, the gap in r²SCAN can be too wide as well as too narrow.", "With spin–orbit coupling a gap in r²SCAN is usually too narrow, so it needn't be nearer the real one than the gap without."], "caution": "Some of these results are doubtful; see the notes after them.", "values": {"surface_energy_J_per_m2": 1.42, "ionisation_energy_eV": 3.94, "electron_affinity_eV": 3.08, "ionisation_energy_hse06_eV": 4.06, "electron_affinity_hse06_eV": 3.0, "work_function_eV": 3.61, "gap_at_face_eV": 0.0, "tensile_surface_stress_averaged_over_directions_N_per_m": 1.7, "outer_atoms_move_out_from_slab_middle_A": {"Th": -0.03, "Pt": -0.27, "Sn": 0.12}}, "structure": {"cell": {"a": 6.797}, "sites": [["Th", "4a", 0, 0, 0], ["Pt", "4c", 0.25, 0.25, 0.25], ["Sn", "4b", 0.5, 0.5, 0.5]], "relaxed_in": "r²SCAN", "starting_structure": "a calculated one from the Materials Project", "slab": {"atoms": 27, "thickness_A": 21.6, "surface_cell": {"a": 4.81, "b": 6.8, "gamma": 90.0}}}, "ground_state": {"method": "r²SCAN", "program": "dft", "energy_above_hull_meV_per_atom": 0, "magnetic_order": "none"}, "notes_on_the_results": {"notes": ["The face has states of its own at the Fermi level. Moments or a larger reconstruction could open a gap and lower the energy.", "HSE06 was run on a mesh that is coarse for a slab with no gap, so its band edges are less sure.", "The values leave out spin–orbit coupling, which takes the crystal's gap from 0.87 to 0.74 eV, and can move both band edges."]}, "run_times": {"this_property": ["The learned potential PET-OMat, first guess at the structure, which DFT may not use (3 atoms): 12 s on 4 vCPUs (AMD EPYC).", "The learned potential PET-OMat, screening and relaxations of candidate slabs, 3 runs (at most 128 atoms): from 31 s (1 face) to 1.8 min (8 faces) on 16 vCPUs (AMD EPYC), summing to 2.9 min.", "r²SCAN single point, 14 runs: from 12 s (6 atoms, 250 k-points) to 88 s (3 atoms, 2,592 k-points) on 4 vCPUs (AMD EPYC), summing to 9.1 min.", "r²SCAN single point, 8 runs (cell with vacuum): from 25 s (18 atoms, 144 k-points) to 68 s (27 atoms, 96 k-points) on 16 vCPUs (AMD EPYC), summing to 5.3 min.", "r²SCAN relaxation in a fixed cell, 9 runs (cell with vacuum): from 15 s (18 atoms, 25 k-points, 5 steps) to 77 s (42 atoms, 16 k-points, 4 steps) on 16 vCPUs (AMD EPYC), summing to 6.0 min.", "r²SCAN relaxation in a fixed cell (12 atoms, 25 k-points, cell with vacuum, 6 steps): 38 s on 4 vCPUs (AMD EPYC).", "HSE06 single point with band energies (3 atoms, 6×6×6 k-mesh, bands at 3 k-points): 15 s on 16 vCPUs (AMD EPYC).", "r²SCAN single point with band energies (3 atoms, 6×6×6 k-mesh, bands at 1 k-point): 7 s on 4 vCPUs (AMD EPYC).", "r²SCAN single point with band energies, 3 runs (cell with vacuum): from 17 s (18 atoms, 36 k-points, bands at 12 k-points) to 81 s (27 atoms, 96 k-points, bands at 22 k-points) on 16 vCPUs (AMD EPYC), summing to 2.7 min.", "HSE06 single point, 4 runs (cell with vacuum): from 31 s (12 atoms, 16 k-points) to 79 s (30 atoms, 9 k-points) on 16 vCPUs (AMD EPYC), summing to 3.8 min.", "Together these used 6.3 vCPU-hours.", "These runs were for 4 cuts of its faces together."]}}